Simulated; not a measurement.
{"formula": "Eu3Rh4Al12", "space_group": "P6_3/mmc", "property": "electric field gradients and quadrupole couplings", "method": {"name": "r²SCAN", "program": "dft", "known_error": "In our tests on 74 crystals, none a known magnet or with a U, 83 quadrupole couplings lay typically 10% from the measured ones, but small ones can be far off, and in four salts with nearly degenerate d orbitals Fe's Mössbauer splittings were mostly 1.6 to 3 times too large."}, "notes": ["The gradients are for atoms at rest. Vzz is the tensor's principal value of largest size. A coupling is the size of eQVzz/h, for the isotope's tabulated quadrupole moment Q (Stone, IAEA, INDC(NDS)-0833, 2021). A site's number counts its element's sites in the structure's order.", "Spin–orbit coupling is left out, which can move the gradients at and beside Eu. In our tests it moved some heavy elements' by next to nothing, and Bi's in Bi₂Se₃ by over half.", "We haven't compared a gradient at Eu with measurement, so the known error doesn't cover it.", "The gradients are those of the magnetic state, whose order, uneven filling of the orbitals or slight distortion can give a site a gradient or an asymmetry that the structure's symmetry forbids. Where it makes a site's atoms differ, the largest is given. An NQR line leaves out the hyperfine field of that order, which would split it.", "The remaining notes are on the crystal's structure and ground state.", "r²SCAN puts Eu's filled 4f levels too high, which narrows the gap of a compound of divalent Eu or closes it, and its volume can be 5% too small.", "r²SCAN can choose the wrong magnetic order in a metal."], "caution": "Some of these results are doubtful; see the notes after them.", "structure": {"cell": {"a": 8.845, "c": 9.612}, "sites": [["Eu", "6h", 0.1935, 0.387, 0.25], ["Rh", "2a", 0, 0, 0], ["Rh", "6g", 0.5, 0, 0], ["Al", "2b", 0, 0, 0.25], ["Al", "4f", "1/3", "2/3", 0.0047], ["Al", "6h", 0.5628, 0.1256, 0.25], ["Al", "12k", 0.1626, 0.3252, 0.5774]], "relaxed_in": "r²SCAN", "starting_structure": "a measured one from the Crystallography Open Database"}, "values": {"sites": {"Eu": {"Vzz_1e21_V_per_m2": 14.6, "asymmetry": 0.16, "isotope": "151Eu", "quadrupole_coupling_size_MHz": 319, "highest_NQR_line_MHz": 95.1}, "Rh1": {"Vzz_1e21_V_per_m2": 2.74, "asymmetry": 0.0}, "Rh2": {"Vzz_1e21_V_per_m2": -3.4, "asymmetry": 0.74}, "Al1": {"Vzz_1e21_V_per_m2": -4.69, "asymmetry": 0.0, "Vzz_axis": "along c (towards a neighbouring Rh)", "isotope": "27Al", "quadrupole_coupling_size_MHz": 16.6, "highest_NQR_line_MHz": 4.98}, "Al2": {"Vzz_1e21_V_per_m2": 3.35, "asymmetry": 0.0, "Vzz_axis": "along c", "isotope": "27Al", "quadrupole_coupling_size_MHz": 11.9, "highest_NQR_line_MHz": 3.56}, "Al3": {"Vzz_1e21_V_per_m2": 2.01, "asymmetry": 0.88, "Vzz_axis": "at right angles to c", "isotope": "27Al", "quadrupole_coupling_size_MHz": 7.12, "highest_NQR_line_MHz": 1.92}, "Al4": {"Vzz_1e21_V_per_m2": 1.84, "asymmetry": 0.07, "Vzz_axis": "along c", "isotope": "27Al", "quadrupole_coupling_size_MHz": 6.5, "highest_NQR_line_MHz": 1.95}}}, "ground_state": {"method": "r²SCAN", "program": "dft", "energy_above_hull_meV_per_atom": 0, "magnetic_order": "ferromagnetic", "kind_of_order_is_decided_in_this_method": false}, "notes_on_the_results": {"notes": ["By Löwdin's projections, Al1's p orbital along the axis of Vzz holds 0.79 electrons, and the two across it 0.60 each on average; Al2's p orbital along the axis of Vzz holds 0.61 electrons, and the two across it 0.73 each on average; Al3's p orbital along the axis of Vzz holds 0.64 electrons, and the two across it 0.76 each on average. These counts move charge from anions to cations, so they compare only between sites with like neighbours, and to about 0.03 electron. In our tests an imbalance of under 0.2 electron followed the gradient poorly.", "At Eu, Rh1 and Rh2, a coarser mesh of k-points may change the gradient by up to a quarter, or by 0.04 × 10²¹ V/m² where it is small.", "Where the asymmetry is near 1, Vzz's sign and axis say little.", "The remaining notes are on the crystal's structure and ground state.", "The magnetic order is undecided, since the lowest states are too close to rank with confidence."]}, "run_times": {"this_property": ["r²SCAN single point with electric field gradients, 2 runs (38 atoms, spin-polarised): 76 s (5×5×5 k-mesh) and 2.1 min (6×6×6 k-mesh) on 16 vCPUs (AMD EPYC).", "r²SCAN single point (38 atoms, 180 k-points, spin-polarised): 2.0 min on 16 vCPUs (AMD EPYC).", "Together these used 86 vCPU-minutes."]}}